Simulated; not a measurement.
{"formula": "Sn3GeO8", "space_group": "Immm", "property": "point defect", "of": {"defect": "Al on Ge's site"}, "method": {"name": "DD-RSH-CAM supercell at one k-point, with the atoms relaxed from where r²SCAN left them after a search in PBEsol (or, for a state with two separate holes, where PBEsol+U then moved them), and corrected for its size, with r²SCAN's changes of energy in a larger supercell of 252 atoms", "program": "VASP 6.6.1, with our DFT code for the band gap and the permittivities, and pydefect 0.10.1 for the correction", "known_error": "Four deep acceptors' levels were 0.4 to 1.2 eV deeper than measured; those tests had no larger supercell and no relaxation in the hybrid. No level for a second hole on a separate O was checked against measurement."}, "notes": ["Charges from +1 to −1 were calculated, in a supercell of 96 atoms whose images lie 11.2 Å apart. There, at one mean-value k-point, away from Γ, VASP relaxed eleven defect structures with PBEsol, and then, with r²SCAN, the best at each charge that the defect held. A relaxation stops, often at its first step in the second functional, once it is predicted to gain under 4 meV more in the first or 8 meV in the second, and that gain is counted. One that runs out of steps may have up to 50 meV left. The size correction (after Kumagai and Oba) uses a static permittivity of 10.2 to 13.8 by axis.", "The remaining notes are on the crystal's structure and ground state.", "The gap of an oxide of Zn, Cd, In or tetravalent Sn in r²SCAN is often half the real one."], "caution": "Some of these results are doubtful; see the notes after them.", "structure": {"cell": {"a": 6.239, "b": 6.609, "c": 6.627}, "sites": [["Sn", "2a", 0, 0, 0], ["Sn", "4f", 0.2494, 0.5, 0], ["Ge", "2b", 0, 0.5, 0.5], ["O", "4g", 0, 0.3028, 0], ["O", "4h", 0, 0.2028, 0.5], ["O", "8m", 0.2675, 0, 0.1874]], "relaxed_in": "r²SCAN", "starting_structure": "an ordered model of a disordered alloy, made by putting other elements into a structure from the Materials Project or the Crystallography Open Database and relaxing it with the learned potential PET-OMat"}, "values": {"host_band_gap_eV": 4.2, "stable_charges": [1, 0, -1], "further_charges_may_be_stable": true, "transition_levels": [{"charges": "+1/0", "above_valence_band_eV": 1.6, "below_conduction_band_eV": 2.6}, {"charges": "0/-1", "above_valence_band_eV": 1.82, "below_conduction_band_eV": 2.38}], "capture_of_a_carrier": {"charge_before": 0, "captures": "electron", "zero_phonon_line_eV": 2.38, "relaxation_energy_eV": 1.47, "mean_phonon_energy_meV": 54, "huang_rhys_factor": 27.5, "classical_barrier_to_nonradiative_capture_eV": 0.14, "emission_peak_if_radiative_eV": 0.91, "emission_width_at_300_K_eV": 0.75}}, "ground_state": {"method": "r²SCAN", "program": "our DFT code", "energy_above_hull_meV_per_atom": 35, "magnetic_order": "none"}, "notes_on_the_results": {"notes": ["VASP then relaxed the perfect cell and four of the defect's structures in DD-RSH-CAM, on the same lattice. The perfect cell's atoms moved by up to 0.01 Å, which gained 0.06 eV, and the defect's structures were given the same moves beforehand. The valence-band top is the perfect cell's highest level, moved by r²SCAN's step from its k-point to the true top. The gap of 4.20 eV is DD-RSH-CAM's by our DFT code on r²SCAN's structure, plus the 0.04 eV by which relaxing widened it at the cell's k-point. These values leave out spin–orbit coupling, which hardly changes the ground state's gap. DD-RSH-CAM's share of exact exchange falls from 100% at short range to 24% at long range, which is the inverse of the crystal's electronic permittivity, and is half way between at 0.3 Å.", "With r²SCAN, VASP also relaxed the states that are stable or nearly so in a larger supercell, of 252 atoms whose images lie 14.6 Å apart, and corrected them likewise. That changed their energies by +0.03 eV at 0 and −0.02 eV at −1. DD-RSH-CAM wasn't run in that cell, and its energies at those charges are given the same changes.", "At a charge of +1, DD-RSH-CAM was also run on a state with two holes on separate O atoms and parallel spins, which PBEsol and r²SCAN seldom keep. For its structure, VASP relaxed the state at a charge of 0 in PBEsol with a Hubbard U of 7 eV on O's 2p shell. It then started a second hole on the nearby O at which an electron's energy is highest. The atoms' moves as that hole settled were added to the structure that the hybrid has at 0, and the hybrid relaxed them from there. No energy here includes the U. That state takes the same change from the larger supercell as the state at a charge of 0. With its holes 2.9 Å apart, and both 1.9 Å from the defect, it lies 0.58 eV below the search's own state at a charge of +1, and so is the one that counts. The search's state has no spin, and holds both holes in an O–O bond of 1.46 Å, a peroxide. The search may have missed a peroxide on another pair of O atoms that is lower than either state. That would put the second hole's level further above the valence-band top, and could leave the charge between the two levels unstable. The separate holes were calculated on no other pair of O atoms, nor with opposed spins, so a state with two holes may lie lower than any here. Nor was a third hole started on a further O, which might add a level.", "As the Fermi level rises through the gap, the defect's charge goes from +1 to 0, then −1. (+1/0) lies 1.60 eV above the valence-band top and 2.60 eV below the conduction-band bottom. (0/−1) lies 1.82 eV above the valence-band top and 2.38 eV below the conduction-band bottom.", "Counting from the valence-band top, the study from r²SCAN's energies, in HSE06's gap of 2.9 eV, has (0/−1) at 0.86 eV. That puts (0/−1) 2.01 eV below HSE06's conduction-band bottom. That study's energy at a charge of 0 isn't plain r²SCAN's, whose self-interaction tends to spread a carrier. The trapped hole's energy is taken from its orbital, as calculated in the same structure without that carrier. That study's figures are by VASP.", "At a charge of −1, it has 6 O at 1.93 to 2.01 Å, where Ge had 6 O at 1.90 to 1.97 Å. At a charge of 0, with one unpaired electron and 88% of the atoms' spin on one O, it has 6 O at 1.85 to 2.06 Å, where Ge had 6 O at 1.90 to 1.97 Å. At a charge of +1, with two unpaired electrons and 87% of the atoms' spin on two O, it has 6 O at 1.84 to 2.08 Å, where Ge had 6 O at 1.90 to 1.97 Å.", "The defect's own relaxation in DD-RSH-CAM gained 0.01 eV at +1, 0.07 eV at 0 and 0.06 eV at −1. With self-interaction taken out, the study in r²SCAN traps a hole 0.86 eV from the valence-band top, at a charge of 0. Methods can differ by half an eV or more on such a carrier, even on one structure.", "At a charge of 0 the defect can capture an electron from the conduction-band bottom, which frees 2.38 eV. The atoms then move, by 3.1 amu^½ Å in mass-weighted distance, and give 1.47 eV to phonons, so the emission peaks at 0.91 eV. Of that relaxation, 0.31 eV is the correction for the cell's size, mostly for the ions' polarisation beyond it. The motion and its forces are only those within the cell. By the forces that set off that motion, the phonons' mean energy is 54 meV, and so the Huang–Rhys factor is 27. That makes the band 0.66 eV wide at half its height in the cold, and 0.75 eV at 300 K. The two states' parabolas cross 0.14 eV up, which is the classical barrier to capture without light. Any error in DD-RSH-CAM's gap passes into these energies. Stiff modes rule the phonons' mean energy, so the Huang–Rhys factor is a lower bound. This hybrid's light wasn't checked against measurement.", "Except in the state with two separate holes, each charge's spin was chosen in PBEsol, at a k-point that splits degenerate levels, so a higher one may be the true one. Only the nearest neighbours are listed, so longer bonds may be left out.", "The charge 0 is stable by only 0.11 eV, which is within this method's error, so it may not be stable at all. In our tests on nine oxides of Zn, Cd or main-group metals, DD-RSH-CAM's gap was always wider than the measured one, by 0.7 eV on average. So this gap may be too wide, and levels may lie nearer one edge or both than is given."]}, "run_times": {"this_property": ["Our DFT code, r²SCAN DFPT permittivity and Born charges with their ground state (12 atoms, 108 k-points, further k-points of its own for the field's response): 31 s on 16 vCPUs (AMD EPYC).", "Our DFT code, RPA@r²SCAN dielectric matrix at one q-point with its ground state (12 atoms, 4 k-points, 1,226 empty bands, 150 eV screening cutoff): 13 s on 16 vCPUs (AMD EPYC).", "Our DFT code, DD-RSH-CAM single point (12 atoms, 4×4×4 k-mesh): 23 s on 16 vCPUs (AMD EPYC).", "Our DFT code, r²SCAN single point (12 atoms, 4×4×4 k-mesh): 4 s on 4 vCPUs (AMD EPYC).", "Our DFT code, HSE06 single point (12 atoms, 4×4×4 k-mesh): 16 s on 16 vCPUs (AMD EPYC).", "Our DFT code, r²SCAN single point with band energies (12 atoms, 5×5×5 k-mesh, bands at 4 k-points): 7 s on 4 vCPUs (AMD EPYC).", "Our DFT code, r²SCAN DFPT Γ-point phonons, permittivity and Born charges with their ground state (12 atoms, 108 k-points, further k-points of its own for the field's response): 29 s on 16 vCPUs (AMD EPYC).", "pydefect, finite-size charge corrections, 23 runs: 2 to 4 s each on 4 vCPUs, summing to 53 s.", "Its runs, timed or not, include those on the perfect crystal, and the semilocal search for the defect's structures."]}}